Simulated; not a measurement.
{"property": "core-level binding energies and their shifts (XPS)", "surface": "Ir(111), with a quarter layer of O in fcc hollows (2×2)", "species": "H2O2 (hydrogen peroxide), after a reaction on the surface. It is split into 2 × OH (bonded to the surface's Ir). Within the adsorbate 1 O–O bond opened.", "structure_from": "r²SCAN+rVV10 in our DFT code relaxed it, after a search with a learned potential. That search was for the whole adsorbate and met this product on the way, so other products may lie lower, and the barrier to it wasn't calculated. In that functional it lies at -3.45 eV from the clean slab and the free adsorbate.", "series": ["Core levels of the products of the adsorption of oxidants on Ir(111), with a quarter layer of O in fcc hollows (2×2), changing the oxidant", "Core levels of the products of the adsorption of H2O2 on metals with adsorbed O, changing the metal, with its usual cover of O"], "slab": "The slab was cut from the bulk crystal, with 4 atomic layers. The lowest 2 are held at the bulk's places. Here its cell has 64 Ir, 6 O and 2 H in all, on 1.02 nm², which makes 0.98 of the added species per nm².", "definition": "A binding energy is the energy that takes one electron out of that atom's core shell, with the other electrons relaxed and the nuclei held, as in the main line of an X-ray photoelectron spectrum (XPS). It counts from the Fermi level. For a shift from a gas, the clean face's work function is added. A shift is this line less the other, so that a positive one is a higher binding energy. Its initial-state part is the change in the depth of the shell's Kohn–Sham level without a hole, and its final-state part is the rest, which is negative where the hole is better screened. Satellites, multiplets and vibrations are left out.", "method": "Plane-wave PAW DFT in VASP 6.6.1, in r²SCAN, RPBE and PBEsol, all on that one structure, with a cutoff of 450 eV, real-space projectors, Gaussian smearing of 0.15 eV, a shifted 3×3 mesh, and the Coulomb kernel cut off across the vacuum. The PAW files are Ir, O and H. Each energy is the difference of two self-consistent total energies, with and without the hole (ΔSCF). The hole is spherical and has no spin, and the rest of the core is frozen. The runs have no spin. The electron goes to the Fermi level. Our own classical correction, for a charge and its mirror image with the calculated dipole, takes out the repulsion of the hole's periodic images. Charges are Bader's, from critic2, and count the hole's own. They're only a rough guide to a shift, since a hole makes its atom's basin swell, and the border between two atoms of one element moves easily. So a species' gain of Bader electrons overstates what the hole draws from the slab, most of all where its atom is bonded to the surface. A bond here is a distance within about 0.4 Å of the sum of two covalent radii.", "scale": "The calculation gives only differences, so each functional is made to match one measured line of each element, which no shift depends on: O 1s at 539.9 eV in H2O gas (as given by Ozaki et al., 2016); Ir 4f7/2 at 60.8 eV from the Fermi level in iridium (as given by the X-Ray Data Booklet).", "known_errors": "Our lab check was on faces of metals, clean and with atoms or small molecules. r²SCAN missed 19 measured shifts of the substrate's own top atoms by 0.07 eV on average, or 20% of their mean size (RPBE by 0.06 eV and PBEsol by 0.06 eV), and by 0.1 at most, and had the right sign in 15 of the 15 of 0.2 eV or more. It missed 34 binding energies by 0.20 eV on average, or 0.05% (RPBE by 0.26 eV and PBEsol by 0.27 eV), and by 0.7 at most. In a change of those from one species or surface to another it missed by 0.29 eV, or 23% of the changes' mean size. That met our own marks. On the molecules by which we chose the PAW files, r²SCAN's shifts differed on average from those of all-electron PySCF, whose whole core relaxes, by 0.03 eV for O (2%; 8 molecules; 0.05 eV in the final-state part alone). No all-electron calculation has tested the frozen core of Ir. In tests on Al, Cu or Ru, a line moved by 0.02 eV on average and 0.07 at most with the holes twice as far apart, at the same coverage (6 holes, in PBEsol); by 0.01 eV on average and 0.02 at most with a finer k-mesh (6 holes, in PBEsol); by 0.04 eV on average and 0.14 at most with a cutoff of 600 eV and exact projectors (6 holes, in r²SCAN). At the top of a tall species the holes' distance moved one by 0.11 eV. No thicker slab of a metal was tested. No shift of a surface species from a free molecule was checked against measurements, and such a one also has the error of the face's vacuum level. The lines are for this coverage, and include the field of the species in the other cells. In three PBEsol tests outside metals, a quarter of the coverage moved a line by 0.14 to 0.37 eV, or 14 to 27% of the species' change to the vacuum level. A line also depends on its structure: bonds 0.02 Å shorter moved one molecule's Hf 4f by 0.22 eV.", "substrate": {"about": "Its own lines are of a hole in a supercell of 64 atoms of the bulk crystal, at the slab's calculated lattice. The scales' crystals have lattices of their own, so even a pure metal's line can differ a little from the one that sets its scale.", "binding_energy_eV": {"Ir 4f7/2": {"r²SCAN": 60.81, "RPBE": 60.81, "PBEsol": 60.81}}, "clean_face's_work_function_eV": {"r²SCAN": 5.71, "RPBE": 5.47, "PBEsol": 5.73}, "work_function_with_the_species_in_r²SCAN_eV": 5.67}, "lines": [{"line": "O 1s", "atom": "O1", "which_is": "O in OH, bonded to H, and to 2 Ir of the surface", "atoms_like_it_with_itself": 1, "bond_lengths_ang": {"H": [1.02], "surface Ir": [2.08, 2.08]}, "hydrogen_bonds": ["donated to O, 1.53 Å from the H"], "height_over_the_clean_face's_outermost_heavy_atom_ang": 0.5, "binding_energy_eV": {"r²SCAN": 530.1, "RPBE": 530.22, "PBEsol": 530.36}, "shifts": [{"from": "free H2O2's O bonded to H and O", "eV": {"r²SCAN": -5.06, "RPBE": -5.15, "PBEsol": -4.88}, "initial-state_part_in_r²SCAN_eV": 0.04, "final-state_part_in_r²SCAN_eV": -5.1}], "in_r²SCAN": {"bader_charge_without_and_with_the_hole_e": [-0.98, -0.73], "species'_gain_of_bader_electrons_with_the_hole": 0.7, "correction_for_the_hole's_images_already_included_eV": -0.01}}, {"line": "O 1s", "atom": "O2", "which_is": "O in OH, bonded to H, and to Ir of the surface", "atoms_like_it_with_itself": 1, "bond_lengths_ang": {"H": [0.97], "surface Ir": [2.01]}, "hydrogen_bonds": ["accepted from O, 1.53 Å from the H"], "height_over_the_clean_face's_outermost_heavy_atom_ang": 0.8, "binding_energy_eV": {"r²SCAN": 530.12, "RPBE": 530.24, "PBEsol": 530.34}, "shifts": [{"from": "free H2O2's O bonded to H and O", "eV": {"r²SCAN": -5.04, "RPBE": -5.14, "PBEsol": -4.9}, "initial-state_part_in_r²SCAN_eV": -0.76, "final-state_part_in_r²SCAN_eV": -4.28}], "in_r²SCAN": {"bader_charge_without_and_with_the_hole_e": [-1.09, -0.76], "species'_gain_of_bader_electrons_with_the_hole": 0.53, "correction_for_the_hole's_images_already_included_eV": -0.02}}, {"line": "Ir 4f7/2", "atom": "Ir3", "which_is": "surface Ir bonded to O and 9 Ir, and to O of the species", "atoms_like_it_with_itself": 2, "bond_lengths_ang": {"O": [2.04], "Ir": "2.57 to 2.92", "species O": [2.08]}, "height_over_the_clean_face's_outermost_heavy_atom_ang": -1.1, "binding_energy_eV": {"r²SCAN": 61.12, "RPBE": 61.09, "PBEsol": 61.1}, "shifts": [{"from": "the substrate's own line", "eV": {"r²SCAN": 0.31, "RPBE": 0.29, "PBEsol": 0.29}, "initial-state_part_in_r²SCAN_eV": 0.24, "final-state_part_in_r²SCAN_eV": 0.07}], "in_r²SCAN": {"bader_charge_without_and_with_the_hole_e": [0.45, 0.27], "correction_for_the_hole's_images_already_included_eV": 0.0}}, {"line": "Ir 4f7/2", "atom": "Ir4", "which_is": "surface Ir bonded to 9 Ir, and to O of the species", "atoms_like_it_with_itself": 1, "bond_lengths_ang": {"Ir": "2.66 to 2.81", "species O": [2.01]}, "height_over_the_clean_face's_outermost_heavy_atom_ang": -1.2, "binding_energy_eV": {"r²SCAN": 60.66, "RPBE": 60.67, "PBEsol": 60.68}, "shifts": [{"from": "the substrate's own line", "eV": {"r²SCAN": -0.14, "RPBE": -0.14, "PBEsol": -0.13}, "initial-state_part_in_r²SCAN_eV": -0.2, "final-state_part_in_r²SCAN_eV": 0.06}], "in_r²SCAN": {"bader_charge_without_and_with_the_hole_e": [0.23, 0.05], "correction_for_the_hole's_images_already_included_eV": 0.0}}], "agreement_of_the_functionals": {"shifts_whose_sign_they_agree_on": 4, "shifts_whose_sign_they_disagree_on": 0, "their_mean_span": "0.14 eV, or 5% of the shifts' mean size"}, "clean_face's_top_atoms'_binding_energies_in_r²SCAN_eV": ["O bonded to 3 Ir, 0.0 Å deep: 530.22", "Ir bonded to O and 9 Ir, 1.2 Å deep: 60.71", "Ir bonded to 9 Ir, 1.3 Å deep: 60.08", "Ir bonded to 12 Ir, 3.4 Å deep: 60.88"], "structure": {"about": "In Å, with z along the outward normal. The atoms with lines are numbered, and the rest of the species and the slab's nearest atoms follow.", "cell_ang": [[10.844, 0.0, 0.0], [-5.422, 9.391, 0.0], [0.0, 0.0, 19.0]], "atoms": ["O1 0.00 0.00 0.00", "O2 -2.11 1.30 0.26", "Ir3 0.61 1.13 -1.64", "Ir4 -2.19 1.26 -1.74", "H -2.91 0.91 0.64", "H -0.83 0.48 0.36", "O 0.57 2.85 -0.54", "Ir -0.67 -1.10 -1.64", "Ir 1.96 -1.13 -1.76", "Ir -3.49 2.02 -3.94", "Ir -2.14 -0.31 -3.91", "Ir -4.88 1.16 -1.71", "Ir 3.29 1.24 -1.78", "Ir -0.79 2.02 -3.92", "Ir -3.44 3.65 -1.72", "Ir 0.57 -0.32 -3.93", "Ir -3.59 -1.08 -1.71", "Ir -0.86 3.65 -1.71", "Ir 1.90 2.01 -3.91", "Ir 2.00 3.63 -1.70", "O -2.18 -1.92 -0.53", "O -4.85 2.80 -0.52"]}, "run_times": ["the ground state of a slab in VASP, in PBEsol and then RPBE and then r²SCAN (72 atoms): 2,694 s on 16 vCPUs (AMD EPYC).", "a core hole of a slab in VASP, in PBEsol and then RPBE and then r²SCAN, 4 runs (72 atoms): 1,601 to 2,794 s each on 16 vCPUs (AMD EPYC, Intel Xeon)."]}